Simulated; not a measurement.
{"formula": "PdPt2F9", "space_group": "C2", "property": "surface energy and band edges", "of": {"face": "(1 1 -1)", "terminations": ["half a plane of F, with F at 0.21 Å and F at 1.20 Å beneath it as cut", "half a plane of F, with F at 0.19 Å and 2 F at 1.23 Å beneath it as cut"]}, "method": {"name": "r²SCAN on a slab", "program": "dft"}, "notes": ["The cut leaves half of one plane on each side, and a face that ends in a whole plane can have very different values.", "The cut breaks 4.6 Pd–F (2.29 to 2.33 Å) and 2.3 Pt–F (2.01 to 2.04 Å) bonds per nm², for the two new faces together.", "The slab's two sides differ, so its energy and stress are their means, and any pair of numbers is in the order of the terminations.", "The slab is bare and stoichiometric. A learned potential (PET-OMat) chose its cut and starting positions, from which r²SCAN relaxed it, with its middle held.", "The values leave out spin–orbit coupling.", "The remaining notes are on the crystal's structure and ground state.", "r²SCAN can choose the wrong magnetic order, or give one to a crystal that really has none."], "caution": "Some of these results are doubtful; see the notes after them.", "values": {"mean_surface_energy_J_per_m2": null, "ionisation_energy_eV": null, "electron_affinity_eV": null}, "structure": {"cell": {"a": 8.876, "b": 4.937, "c": 7.529, "beta": 92.91}, "sites": [["Pd", "2a", 0, 0, 0], ["Pt", "4c", 0.1709, 0.465, 0.6525], ["F", "2b", 0, 0.2999, 0.5], ["F", "4c", 0.0334, 0.6393, 0.8066], ["F", "4c", 0.1651, 0.1158, 0.2007], ["F", "4c", 0.1688, 0.7977, 0.4986], ["F", "4c", 0.1701, 0.1524, 0.8052]], "relaxed_in": "r²SCAN", "starting_structure": "a calculated one, made by putting other elements into a structure from the Materials Project or the Crystallography Open Database and relaxing it with the learned potential PET-OMat", "slab": {"atoms": 120, "thickness_A": 18.9, "surface_cell": {"a": 8.89, "b": 10.16, "gamma": 105.3}}}, "ground_state": {"method": "r²SCAN", "program": "dft", "energy_above_hull_meV_per_atom": 79, "magnetic_order": "antiferromagnetic", "kind_of_order_is_decided_in_this_method": false}, "notes_on_the_results": {"notes": ["More than 3.5 Å below the face, neighbouring atoms move 0.6 Å against each other as the slab relaxes, so it may no longer be a piece of this crystal. So its figures are unreliable, and none is given as a value.", "The remaining notes are on the crystal's structure and ground state.", "The crystal's relaxation began in space group P321 with 12 atoms in the primitive cell, and didn't keep that symmetry.", "The magnetic order is undecided, since the states that were compared may fill their orbitals differently.", "Against the structure on which the magnetic orders were first compared, the lowest one's relaxation strains the crystal by up to 4.7% and shifts atoms by up to 0.24 Å.", "Without a U, the gap in r²SCAN of a compound with moments on an open d shell can be several times too narrow."], "on_the_method": {"known_error": "None applies, since it gives no value."}}, "run_times": {"this_property": ["The learned potential PET-OMat, first guess at the structure, which DFT may not use (24 atoms): 10 s on 4 vCPUs (AMD EPYC).", "The learned potential PET-OMat, screening and relaxations of candidate slabs, 4 runs: from 2.1 min (at most 96 atoms, 1 face) to 9.8 min (at most 96 atoms, 11 faces) on 16 vCPUs (AMD EPYC), summing to 23 min.", "r²SCAN relaxation in a fixed cell, 6 runs (spin-polarised, cell with vacuum): from 5.7 min (72 atoms, 9 k-points, 6 steps) to 14 min (96 atoms, 16 k-points, 5 steps) on 16 vCPUs (Intel Xeon), summing to 61 min.", "r²SCAN relaxation in a fixed cell, 3 runs (spin-polarised, cell with vacuum): from 13 min (144 atoms, 16 k-points, 8 steps) to 18 min (120 atoms, 20 k-points, 8 steps) on 32 vCPUs (Intel Xeon), summing to 46 min.", "r²SCAN single point, 12 runs (spin-polarised): from 36 s (24 atoms, 108 k-points) to 27 min (96 atoms, 30 k-points, cell with vacuum) on 16 vCPUs (Intel Xeon), summing to 1.7 h.", "r²SCAN single point, 4 runs (spin-polarised, cell with vacuum): from 7.3 min (120 atoms, 42 k-points) to 35 min (144 atoms, 30 k-points) on 32 vCPUs (Intel Xeon), summing to 78 min.", "r²SCAN single point with band energies (144 atoms, 30 k-points, bands at 14 k-points, spin-polarised, cell with vacuum): 24 min on 32 vCPUs (Intel Xeon).", "r²SCAN single point with band energies, 3 runs (spin-polarised): from 14 s (24 atoms, 36 k-points, bands at 1 k-point) to 49 min (144 atoms, 33 k-points, bands at 13 k-points, cell with vacuum) on 16 vCPUs (Intel Xeon), summing to 49 min.", "HSE06 single point with band energies (24 atoms, 36 k-points, bands at 3 k-points, spin-polarised): 2.6 min on 16 vCPUs (Intel Xeon).", "HSE06 single point (96 atoms, 4 k-points, spin-polarised, cell with vacuum): 36 min on 16 vCPUs (Intel Xeon).", "HSE06 single point (96 atoms, 5 k-points, spin-polarised, cell with vacuum): 21 min on 32 vCPUs (Intel Xeon).", "Together these used 164 vCPU-hours.", "These runs were for 4 cuts of its faces together."]}}